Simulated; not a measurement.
{"formula": "K3SbS4", "space_group": "Cmc2_1", "property": "the phonon spectrum, its stability, and the vibrational entropy and zero-point energy", "method": {"name": "harmonic phonons, starting from the crystal as relaxed in r²SCAN+rVV10", "program": "dft", "settings": {"functional": "r2SCAN"}, "run_in": "r²SCAN+rVV10", "as_run": ["Harmonic phonons with r²SCAN+rVV10, by frozen waves at 6 distinct wavevectors, interpolated by phonopy from a superlattice that is at least 15 Å across. The LO–TO splitting is from Born charges and ε∞ found by perturbation theory with r²SCAN."], "by_quantity": ["standard entropy: r²SCAN+rVV10, harmonic, at 298 K", "heat capacity: r²SCAN+rVV10, harmonic, at constant volume, at 298 K", "highest phonon at Γ without LO–TO splitting: r²SCAN+rVV10, harmonic"], "in_general": "Force constants come from frozen waves, after relaxing the crystal again if the functional is another, and the LO–TO splitting from Born charges. Anharmonicity is left out, so a structure that heat keeps stable can have imaginary modes. Soft modes depend strongly on the cell, and therefore on the functional. Nine in ten simple crystals' entropies lie within 6% of measured ones (76 tests; CRC Handbook; Robie and Hemingway, 1995). The DFT code gives the forces and Born charges. Our own scripts find the force constants and frequencies at the calculated wavevectors. phonopy interpolates between them, and the scripts sum over its modes."}, "notes": ["Harmonic phonons with r²SCAN+rVV10, by frozen waves at 6 distinct wavevectors, interpolated by phonopy from a superlattice that is at least 15 Å across. The LO–TO splitting is from Born charges and ε∞ found by perturbation theory with r²SCAN.", "Dispersion: every mode's frequency in cm⁻¹ along three lines from Γ, in the reciprocal axes of the conventional cell, up to the wave that doubles the primitive cell. A point with * is interpolated. At ζ = 0 the modes have the field of a long wave along that line."], "structure": {"cell": {"a": 10.585, "b": 11.229, "c": 7.64}, "sites": [["K", "4a", 0, 0.2026, 0], ["K", "8b", 0.2235, 0.4698, 0.0091], ["Sb", "4a", 0, 0.2552, 0.5009], ["S", "4a", 0, 0.07, 0.356], ["S", "4a", 0, 0.4106, 0.294], ["S", "8b", 0.1808, 0.2707, 0.6776]], "relaxed_in": "r²SCAN+rVV10", "starting_structure": "a measured one from the Crystallography Open Database"}, "values": {"has_no_imaginary_phonon_by_r²SCAN+rVV10": true, "lowest_optical_phonon_at_Γ_(negative_if_imaginary)_by_r²SCAN+rVV10_in_cm⁻¹": 24, "highest_phonon_at_Γ_without_the_LO_shift_by_r²SCAN+rVV10_in_cm⁻¹": 377, "lowest_phonon_among_the_waves_that_double_the_cell_(negative_if_imaginary)_by_r²SCAN+rVV10_in_cm⁻¹": 20, "most_imaginary_phonon_(negative_or_0_if_there_is_none)_by_r²SCAN+rVV10_in_cm⁻¹": 0, "top_of_the_phonon_spectrum_by_r²SCAN+rVV10_in_cm⁻¹": 388, "mean_phonon_frequency_by_r²SCAN+rVV10_in_cm⁻¹": 166, "ratio_of_the_lowest_phonon_gap's_upper_edge_to_its_lower_(1_if_there_is_no_gap)_by_r²SCAN+rVV10": 1.07, "zero-point_energy_by_r²SCAN+rVV10_in_meV_per_atom": 30.8, "vibrational_entropy_at_298_K_by_r²SCAN+rVV10_in_J/(K·mol_of_atoms)": 36.4, "harmonic_heat_capacity_at_298_K_by_r²SCAN+rVV10_in_J/(K·mol_of_atoms)": 23.3}, "notes_on_the_results": {"notes": ["Stability: no mode is imaginary at the wavevectors that were calculated, and the interpolation finds none between them, though it can miss a weak instability to a uniform strain.", "At Γ the optical modes are at 24, 50, 54, 59, 62, 64, 68, 86, 87, 88, 89, 96, 106, 117, 117, 134, 134, 135, 140, 144, 148, 151, 152, 152, 156, 156, 160, 180, 181, 182 (×2), 198, 199, 199, 200, 203, 204, 353, 354, 363, 366, 368, 371, 374 and 377 cm⁻¹. That is without the field of a longitudinal wave, with which the highest is 388 cm⁻¹. No mode elsewhere is higher.", "On the zone's boundary, where a wave doubles the cell, the lowest mode at each point is 20 cm⁻¹ at q = (0, 0, 1/2), 22 cm⁻¹ at q = (1/2, 1/2, 0), 37 cm⁻¹ at q = (1, 0, 0), 40 cm⁻¹ at q = (1/2, 1/2, 1/2) and 52 cm⁻¹ at q = (1, 0, 1/2). The softest has 60% of its kinetic energy on K, 26% on S and 14% on Sb, and moves the atoms mostly along a. K moves furthest. Here q is in the reciprocal axes of the conventional cell.", "Branches, with each element's share of their kinetic energy: 30 from 0 to 168 cm⁻¹ (55% K, 32% S, 13% Sb); 10 from 179 to 228 cm⁻¹ (79% S, 16% K); 2 from 353 to 354 cm⁻¹ (99% S); 6 from 362 to 388 cm⁻¹ (75% S, 25% Sb). The widest gap between them spans 125 cm⁻¹. The lowest gap runs from 168 to 179 cm⁻¹, and the frequency of its upper edge is 1.07 times that of its lower edge.", "The mean frequency is 166 cm⁻¹. By element it is 112 for K, 161 for Sb and 207 for S. At 298 K the root-mean-square displacement along one axis, averaged over all directions, is 0.206 Å for K, 0.149 Å for Sb and 0.171 Å for S.", "The zero-point energy is 30.8 meV per atom, and the vibrational free energy, with it, is −30 meV per atom at 298 K, −173 at 600 K and −422 at 1000 K. At 298 K the entropy is 36.4 and the heat capacity at constant volume 23.3 J/(K·mol of atoms), which is 93% of 3R. These leave out anharmonicity and thermal expansion.", "Along (ζ, 0, 0), ζ = 0: 0 (×3), 24, 50, 55, 59, 62, 64, 78, 87 (×2), 88, 89, 96, 106, 117, 117, 134, 135, 135, 140, 144, 148, 151, 152, 152, 156, 156, 160, 180, 181, 182 (×2), 199, 199, 200, 203, 204, 228, 353, 354, 363, 366, 371, 374, 377, 388; ζ = 1/2*: 17, 30, 46, 49, 52, 55, 57, 64, 68, 77, 82, 83, 93, 98, 102, 107, 110, 112, 127, 128, 136, 139, 141, 146, 146, 150, 151, 152, 157, 159, 184, 184, 186, 192, 198, 199, 199, 202, 204, 218, 353, 353, 363, 368, 372, 374, 375, 386; ζ = 1: 37, 43, 46, 50, 62, 63, 65, 68, 69, 76, 78, 85, 90, 104, 104, 106, 106, 109, 115, 122, 139, 139, 140, 143, 145, 146, 150, 153, 155, 158, 191, 191, 192, 195, 195, 198, 199, 201, 201, 206, 353, 354, 362, 368, 371, 372, 378, 381.", "Along (0, ζ, 0), ζ = 0: 0 (×3), 24, 50, 54, 59, 62, 64, 68, 86, 88, 89, 91, 98, 106, 117 (×2), 134, 134, 135, 141, 144, 148, 151, 152, 152, 156, 156, 160, 180, 182, 182 (×2), 198, 199, 200, 203, 204, 227, 354 (×2), 366, 368, 371, 374, 377, 385; ζ = 1/2*: 20, 25, 42, 45, 48, 52, 55, 64, 69, 71, 81, 86, 95, 97, 98, 106, 114, 120, 125, 132, 137, 138, 140, 143, 146, 149, 150, 156, 156, 157, 183, 187, 188, 190, 197, 199, 200, 201, 202, 219, 353, 354, 366, 368, 368, 373, 379, 382; ζ = 1: 37, 43, 46, 50, 62, 63, 65, 68, 69, 76, 78, 85, 90, 104, 104, 106, 106, 109, 115, 122, 139, 139, 140, 143, 145, 146, 150, 153, 155, 158, 191, 191, 192, 195, 195, 198, 199, 201, 201, 206, 353, 354, 362, 368, 371, 372, 378, 381.", "Along (0, 0, ζ), ζ = 0: 0 (×3), 24, 51, 54, 59, 62, 65, 68, 86, 87, 88, 93, 96, 106, 117, 118, 134, 135, 136, 140, 144, 148, 151, 152, 152, 156, 156, 160, 181, 181, 182 (×2), 198, 199, 200, 203, 204, 228, 353, 354, 363, 368, 371, 374, 377, 387; ζ = 1/4*: 9, 19, 23, 41, 47, 55, 57, 61, 67, 69, 85, 87, 94, 98, 101, 105, 113, 114, 129, 134, 135, 137, 144, 145, 149, 151, 152, 155, 158, 160, 181, 182, 185, 187, 198, 199, 199, 201, 205, 223, 353, 354, 363, 369, 369, 376, 377, 386; ζ = 1/2: 20 (×2), 34 (×2), 51 (×2), 62 (×2), 79 (×2), 80 (×2), 102 (×2), 104 (×2), 107 (×2), 124 (×2), 135 (×2), 146 (×2), 149 (×2), 153 (×2), 161 (×2), 181 (×2), 189 (×2), 198 (×2), 200 (×2), 213 (×2), 354 (×2), 366 (×2), 372 (×2), 382 (×2)."]}, "run_times": {"this_calculation": ["r²SCAN+rVV10 single point (16 atoms, 32 k-points): 14 s on 4 vCPUs (AMD EPYC).", "r²SCAN+rVV10 single point, 119 runs: from 6 s (16 atoms, 32 k-points) to 30 s (32 atoms, 16 k-points) on 16 vCPUs, summing to 32 min.", "r²SCAN DFPT permittivity and Born charges with their ground state (16 atoms, 32 k-points, 32-point k-mesh for the density and further k-points of its own for the field's response): 96 s on 4 vCPUs (Intel Xeon Platinum 8488C).", "phonopy, phonon spectrum and thermal properties from given force constants (16 atoms): 3 s on 4 vCPUs (AMD EPYC).", "phonopy, phonon dispersion from given force constants (16 atoms): 2 s on 4 vCPUs (AMD EPYC).", "Together these used 8.6 vCPU-hours."]}}